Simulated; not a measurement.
{"formula": "Sb2Te3", "space_group": "R-3m", "property": "the elastic constants, and the bulk, shear and Young's moduli, in a hybrid", "method": {"name": "small strains in a hybrid, starting from the crystal as relaxed in r²SCANh", "program": "dft", "run_in": "r²SCANh", "as_run": ["The DFT code strained the relaxed crystal in r²SCANh. Its stresses are corrected for a coarse k-mesh by runs of r²SCAN."], "by_quantity": ["bulk modulus: r²SCANh, Hill's mean"], "in_general": "The crystal is strained slightly along each independent direction, in the hybrid that relaxed it and its own magnetic order. Each cell's atoms are relaxed on a coarse k-mesh, and r²SCAN's change of stress on a fine one corrects for that, except in a magnetic or correlated insulator, or where a strain nearly closes r²SCAN's gap. The moduli are Hill's means at 0 K. The DFT code relaxes the crystal and each strained cell's atoms, and gives the stresses. Our own scripts combine them and fit the constants."}, "notes": ["The DFT code strained the relaxed crystal in r²SCANh. Its stresses are corrected for a coarse k-mesh by runs of r²SCAN."], "caution": "Some of these results are doubtful; see the notes after them.", "structure": {"cell": {"a": 4.284, "c": 32.202}, "sites": [["Sb", "6c", 0, 0, 0.3949], ["Te", "3a", 0, 0, 0], ["Te", "6c", 0, 0, 0.2195]], "relaxed_in": "r²SCANh", "starting_structure": "a measured one from the Crystallography Open Database"}, "values": {"bulk_modulus_in_GPa": 22, "shear_modulus_in_GPa": 13, "Young's_modulus_in_GPa": 32}, "notes_on_the_results": {"notes": ["Elastic constants in GPa (atoms relaxed under strains of about 1%, x along a and y in the plane of a and b): C₁₁ = 70.5, C₁₂ = 18.6, C₁₃ = 10.3, C₃₃ = 18.1, C₄₄ = 6.9, C₁₄ = −3.7.", "A polycrystal, by Hill's mean: bulk modulus 21.5 GPa, shear modulus 12.9 GPa, Young's modulus 32.2 GPa, Poisson's ratio 0.25. The crystal is so anisotropic that the mean is only a rough guide, since Reuss's and Voigt's bounds put the bulk modulus between 16.7 and 26.4 GPa and the shear modulus between 9.8 and 15.9 GPa.", "Held at the hybrid's lattice and not its own, and with its atoms relaxed, r²SCAN gives a bulk modulus of 21.7 GPa and a shear modulus of 14.0 GPa."]}, "run_times": {"this_calculation": ["r²SCAN relaxation in a fixed cell for the elastic constants (5 atoms, 392 k-points, 3 steps): 27 s on 4 vCPUs (AMD EPYC).", "r²SCAN relaxation in a fixed cell for the elastic constants, 4 runs (5 atoms, 392 k-points): from 14 s (3 steps) to 1.8 min (6 steps) on 16 vCPUs (AMD EPYC), summing to 2.7 min.", "r²SCANh relaxation in a fixed cell for the elastic constants, 4 runs (5 atoms, 50 k-points, 3 steps): 88 s to 3.4 min each on 16 vCPUs, summing to 11 min.", "r²SCAN single point for the elastic constants, 8 runs (5 atoms): from 3 s (50 k-points) to 16 s (392 k-points) on 4 vCPUs, summing to 73 s.", "Together these used 3.7 vCPU-hours."]}}